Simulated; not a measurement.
{"material": "amorphous SiO₂/largely crystalline HfO₂ with an oxide layer of 50% Ge and 50% Li, at 3.6×10¹⁴ cations/cm²", "family": "thinner and thicker dipole layers between amorphous silica and largely crystalline hafnia", "design": {"dopant": "Li", "codopant": "Ge", "share": 50, "cations": 4}, "added_cations_1e14_per_cm2": {"Ge": 1.81, "Li": 1.81}, "method": "Learned potentials made this structure. NEP89 quenched the two films, and PET-MAD relaxed them, and then, with every mass set to 25 u, melted the middle of the stack at 5000 K, held it at 3200 K for 4.5 ps, cooled it to 1400 K in 9 ps and then to 100 K, and relaxed it. r²SCAN at 500 eV (PAW, Γ point, dipole correction) then relaxed it for up to 12 steps, towards 0.12 eV/Å. Atoms tagged 0 stayed where the potentials put them, and those tagged 2 moved as one body. The undoped stacks' and crystalline oxides' values were calculated beforehand in the DFT code, with the same PAW files. A threshold shift is the vacuum step of a blank, which is the same stack with a layer of HfO₂, less this stack's. The blank's layer has as many cations as this one. What HSE06 adds to the blank is taken from a blank with eight. No cell was tested for whether bonds still join the silica to the hafnia.", "check_against_measurements": "At this dose the method failed its check. With La, Al and Y, mean shifts from the blank were 0.165 V off, where predicting no shift gives 0.166, though the three came out in the measured order. From the stack with no layer, which wasn't the check's zero, they were 0.05 V off. The measured values were interpolated or scaled from other doses, and the other elements and quantities are unchecked at this one. No measured shift was compared for Ge. No measured shift was compared for Li.", "limits": "There is no silicon channel, gate metal or fixed charge, and the layer was put at the interface by hand. The potentials have no explicit long-range electrostatics. PET-MAD's energies favour large dipoles more than r²SCAN's do, so it probably exaggerates differences between layers. The slab's free faces can set its gap. The melt's height is fixed by an assumed volume for each oxide, which the added thickness mostly repeats.", "note": "This is one small glass. Its step scatters from glass to glass by 0.6 to 1.2 V, depending on the layer, so only the mean of many is a prediction. A state's shares are as the DFT code divides it among the atoms, and another division would give other shares.", "zero_of_the_shifts": "The blank only adds HfO₂ to HfO₂, which should shift nothing, yet its vacuum step lies 0.21 ± 0.05 V from that of the stack with no layer, for an unknown cause. So the zero of these shifts is unsure by about that much, and those from the blank were mostly more negative than the measured ones.", "threshold_shift_of_all_cells_V": {"mean": -0.476, "standard_error": 0.076, "cells": 126, "mean_from_the_stack_with_no_layer": -0.257}, "r2SCAN": {"vacuum_step_hafnia_less_silica_eV": -1.019, "slab_gap_eV": 3.908, "highest_filled_state_shares": {"O": 0.94, "Si": 0.0, "Hf": 0.05, "Ge": 0.0, "Li": 0.0}, "lowest_empty_state_shares": {"O": 0.51, "Si": 0.02, "Hf": 0.22, "Ge": 0.25, "Li": 0.0}, "threshold_shift_V": -0.768, "largest_force_left_eV_per_angstrom": 0.092, "dopants": {"Ge": {"effective_coordination_number": 4.13, "oxygen_bond_angstrom": 1.804, "share_of_its_oxygens_on_Si": 0.25, "share_of_its_oxygens_on_Hf": 0.75}, "Li": {"effective_coordination_number": 2.79, "oxygen_bond_angstrom": 1.906, "share_of_its_oxygens_on_Si": 0.8, "share_of_its_oxygens_on_Hf": 0.4}}, "Si_O_Si_bridges": 43, "oxygens_on_one_Si": 10, "O_O_bonds": 0}, "structure_from_the_learned_potentials": {"cell_angstrom": [10.5, 10.5, 27.0], "elements": "O O O O O Si Si O Si Si Si Si O O O O O O Si O O O Si O Si Si O Si Si O O O O O O Si O O O O Si O O O O Si Si Si O O O Si Si Si O O O O O O O Si O O O Si O O Si Si O O Hf O O O Hf Hf O O O O Hf O O Hf O O Hf O Hf O O O Hf O O O O O Hf Hf O O O O O O O Hf O O O O O O O Hf Hf Hf Hf O O O O O Hf O O Hf Hf O O Hf Hf O O Hf Hf O Hf Hf O O O Ge Ge O Li O O O Li", "tags": "000111011101001011000011101100111010001100010100101011000010011110001111122112112121112111222211122221122222211211121122211122222212112112111221111111111", "positions_angstrom": [[0.65, 7.372, 8.461], [7.923, 1.244, 8.69], [8.606, 9.774, 5.677], [1.925, 7.564, 12.884], [4.027, 7.031, 10.645], [7.944, 6.638, 9.825], [7.054, 9.508, 6.119], [6.672, 6.711, 10.79], [7.737, 2.853, 9.018], [5.104, 3.246, 10.628], [3.577, 5.791, 7.052], [4.396, 0.539, 10.834], [9.646, 9.429, 7.984], [1.666, 3.479, 5.125], [8.89, 5.407, 10.282], [0.365, 2.667, 7.223], [1.243, 2.299, 13.639], [4.224, 4.559, 10.466], [6.63, 6.561, 6.855], [2.725, 1.775, 6.746], [2.504, 6.864, 6.452], [7.392, 6.573, 8.299], [0.115, 1.956, 12.494], [0.819, 1.125, 11.286], [5.387, 9.632, 13.371], [6.426, 0.661, 8.427], [5.581, 0.232, 9.764], [8.904, 4.221, 11.41], [10.016, 9.482, 6.416], [9.395, 3.806, 5.352], [8.484, 2.991, 10.42], [8.011, 4.646, 12.697], [4.816, 0.306, 12.376], [0.58, 0.2, 6.233], [9.891, 9.446, 17.72], [1.262, 1.297, 7.236], [8.175, 3.65, 7.665], [7.003, 2.709, 5.426], [6.175, 3.203, 9.387], [10.239, 3.455, 11.995], [0.353, 3.848, 6.076], [1.536, 0.612, 8.665], [5.041, 6.431, 7.143], [3.985, 2.057, 10.513], [3.737, 4.37, 6.306], [5.349, 6.908, 11.685], [5.783, 1.675, 5.735], [3.136, 2.977, 5.741], [7.153, 2.402, 14.424], [4.432, 2.27, 5.008], [2.997, 10.167, 10.635], [7.929, 3.869, 6.078], [3.185, 5.699, 10.08], [1.47, 0.124, 10.202], [6.676, 9.743, 7.692], [6.801, 7.912, 5.95], [5.627, 1.62, 7.369], [6.175, 0.134, 5.293], [5.803, 3.128, 12.044], [0.434, 5.36, 6.693], [0.163, 8.031, 6.0], [10.188, 8.476, 9.171], [0.598, 9.259, 10.269], [1.917, 3.732, 15.781], [5.455, 8.378, 12.339], [0.928, 6.899, 6.906], [2.892, 5.455, 8.483], [7.207, 5.324, 5.968], [1.259, 3.811, 14.29], [1.38, 6.114, 12.465], [1.8, 5.724, 10.909], [5.189, 5.797, 12.82], [6.046, 4.226, 13.723], [1.6, 0.186, 19.979], [10.344, 8.291, 21.989], [6.843, 6.504, 18.343], [3.309, 8.069, 15.854], [3.347, 1.602, 20.463], [4.587, 6.619, 16.121], [10.205, 4.056, 14.798], [6.848, 0.232, 21.934], [1.597, 1.424, 16.444], [10.345, 6.851, 20.466], [1.625, 6.646, 16.186], [5.128, 1.21, 16.509], [8.29, 5.09, 17.921], [5.096, 7.965, 20.176], [7.182, 5.244, 14.987], [1.444, 0.012, 17.801], [7.093, 1.396, 18.28], [5.096, 9.438, 21.564], [8.607, 5.437, 19.98], [3.346, 0.233, 21.936], [8.593, 7.963, 20.178], [3.448, 2.534, 16.633], [3.285, 1.243, 18.323], [1.996, 4.901, 13.395], [6.842, 8.291, 21.992], [5.096, 2.716, 20.172], [6.848, 5.481, 21.935], [5.097, 4.188, 21.563], [1.724, 5.447, 17.827], [3.821, 9.165, 17.43], [10.349, 5.482, 21.939], [3.347, 5.483, 21.937], [3.347, 8.293, 21.99], [8.608, 0.185, 19.98], [1.599, 5.435, 19.98], [10.349, 0.231, 21.937], [9.002, 5.735, 14.386], [8.545, 3.336, 16.866], [8.597, 2.714, 20.177], [3.305, 6.627, 18.427], [10.184, 1.317, 18.229], [1.49, 9.131, 16.347], [1.596, 7.964, 20.179], [9.582, 7.708, 14.719], [10.386, 7.77, 16.565], [3.345, 6.853, 20.465], [6.844, 6.852, 20.466], [1.597, 9.438, 21.565], [7.077, 9.463, 17.761], [4.958, 3.463, 15.413], [0.221, 4.07, 17.985], [5.101, 0.189, 19.979], [10.348, 3.041, 21.987], [8.597, 9.437, 21.565], [6.845, 3.042, 21.988], [1.599, 2.714, 20.176], [1.599, 4.187, 21.564], [10.429, 2.743, 16.652], [3.349, 3.042, 21.989], [10.271, 6.11, 12.692], [5.03, 5.649, 17.774], [6.846, 1.604, 20.464], [0.099, 6.742, 18.377], [9.155, 6.042, 16.458], [8.6, 4.187, 21.564], [5.299, 10.334, 17.941], [6.394, 4.108, 17.712], [6.7, 2.566, 16.456], [10.348, 1.6, 20.463], [5.098, 5.438, 19.978], [3.47, 4.12, 17.81], [9.4, 1.052, 13.169], [8.484, 0.068, 17.968], [8.015, 0.884, 14.279], [6.895, 10.095, 13.867], [2.939, 8.399, 11.601], [8.909, 7.932, 9.973], [8.513, 0.858, 16.01], [4.355, 9.229, 14.547], [0.073, 8.087, 13.199]]}, "structure_after_r2SCAN": {"cell_angstrom": [10.5, 10.5, 27.0], "elements": "O O O O O Si Si O Si Si Si Si O O O O O O Si O O O Si O Si Si O Si Si O O O O O O Si O O O O Si O O O O Si Si Si O O O Si Si Si O O O O O O O Si O O O Si O O Si Si O O Hf O O O Hf Hf O O O O Hf O O Hf O O Hf O Hf O O O Hf O O O O O Hf Hf O O O O O O O Hf O O O O O O O Hf Hf Hf Hf O O O O O Hf O O Hf Hf O O Hf Hf O O Hf Hf O Hf Hf O O O Ge Ge O Li O O O Li", "tags": "000111011101001011000011101100111010001100010100101011000010011110001111122112112121112111222211122221122222211211121122211122222212112112111221111111111", "positions_angstrom": [[0.65, 7.372, 8.461], [7.923, 1.244, 8.69], [8.606, 9.774, 5.677], [2.044, 7.824, 12.663], [4.195, 7.08, 10.537], [8.047, 6.65, 9.771], [7.054, 9.508, 6.119], [6.83, 6.7, 10.794], [7.753, 2.854, 9.012], [5.149, 3.298, 10.616], [3.577, 5.791, 7.052], [4.452, 0.599, 10.838], [9.646, 9.429, 7.984], [1.666, 3.479, 5.125], [9.044, 5.422, 10.1], [0.365, 2.667, 7.223], [1.56, 2.553, 13.451], [4.263, 4.606, 10.476], [6.63, 6.561, 6.855], [2.725, 1.775, 6.746], [2.504, 6.864, 6.452], [7.392, 6.573, 8.299], [0.389, 2.12, 12.388], [1.053, 1.218, 11.23], [5.6, 9.73, 13.275], [6.426, 0.661, 8.427], [5.631, 0.256, 9.783], [9.076, 4.279, 11.262], [10.016, 9.482, 6.416], [9.395, 3.806, 5.352], [8.532, 3.016, 10.394], [8.232, 4.789, 12.546], [4.871, 0.399, 12.38], [0.58, 0.2, 6.233], [10.208, 9.683, 17.352], [1.262, 1.297, 7.236], [8.175, 3.65, 7.665], [7.003, 2.709, 5.426], [6.199, 3.234, 9.364], [10.445, 3.561, 11.793], [0.353, 3.848, 6.076], [1.536, 0.612, 8.665], [5.041, 6.431, 7.143], [4.033, 2.11, 10.517], [3.737, 4.37, 6.306], [5.485, 6.997, 11.609], [5.783, 1.675, 5.735], [3.136, 2.977, 5.741], [7.491, 2.517, 14.137], [4.432, 2.27, 5.008], [3.102, 10.179, 10.571], [7.929, 3.869, 6.078], [3.287, 5.769, 10.031], [1.568, 0.128, 10.186], [6.676, 9.743, 7.692], [6.801, 7.912, 5.95], [5.627, 1.62, 7.369], [6.175, 0.134, 5.293], [5.898, 3.215, 12.004], [0.434, 5.36, 6.693], [0.163, 8.031, 6.0], [10.235, 8.509, 9.172], [0.637, 9.302, 10.271], [2.276, 3.995, 15.578], [5.542, 8.506, 12.189], [0.928, 6.899, 6.906], [2.892, 5.455, 8.483], [7.207, 5.324, 5.968], [1.581, 4.069, 14.09], [1.54, 6.358, 12.306], [1.882, 5.914, 10.769], [5.351, 5.938, 12.787], [6.361, 4.402, 13.56], [2.108, 0.42, 19.629], [10.852, 8.525, 21.64], [7.346, 6.649, 17.995], [3.705, 8.133, 15.896], [3.855, 1.836, 20.113], [5.129, 6.782, 15.811], [10.543, 4.305, 14.565], [7.356, 0.467, 21.584], [2.159, 1.606, 16.069], [10.853, 7.085, 20.116], [2.052, 6.825, 15.851], [5.566, 1.405, 16.176], [8.771, 5.199, 17.62], [5.603, 8.2, 19.826], [7.566, 5.242, 14.958], [2.033, 0.223, 17.467], [7.526, 1.524, 17.969], [5.604, 9.673, 21.214], [9.115, 5.671, 19.63], [3.854, 0.467, 21.586], [9.101, 8.197, 19.828], [3.9, 2.769, 16.34], [3.81, 1.522, 18.012], [2.268, 5.178, 13.195], [7.35, 8.526, 21.642], [5.604, 2.951, 19.822], [7.356, 5.716, 21.585], [5.604, 4.422, 21.213], [2.165, 5.65, 17.502], [3.988, 9.508, 17.371], [10.857, 5.716, 21.59], [3.854, 5.718, 21.587], [3.855, 8.527, 21.64], [9.115, 0.42, 19.63], [2.106, 5.67, 19.63], [10.856, 0.465, 21.587], [9.29, 5.938, 14.217], [9.046, 3.407, 16.585], [9.105, 2.948, 19.827], [3.785, 6.921, 17.98], [10.913, 1.579, 17.961], [1.871, 9.319, 16.036], [2.104, 8.198, 19.829], [9.821, 7.948, 14.495], [10.789, 8.012, 16.254], [3.853, 7.087, 20.115], [7.352, 7.087, 20.116], [2.105, 9.672, 21.215], [7.321, 9.53, 17.532], [5.352, 3.702, 15.221], [0.585, 4.366, 17.744], [5.609, 0.424, 19.629], [10.856, 3.276, 21.637], [9.105, 9.671, 21.215], [7.353, 3.277, 21.639], [2.107, 2.948, 19.826], [2.107, 4.422, 21.214], [10.953, 2.937, 16.48], [3.857, 3.276, 21.639], [10.441, 6.293, 12.51], [5.55, 5.773, 17.427], [7.354, 1.838, 20.114], [0.634, 7.035, 18.05], [9.652, 6.213, 16.212], [9.108, 4.422, 21.214], [5.622, 10.564, 17.627], [6.883, 4.206, 17.507], [7.181, 2.724, 16.179], [10.856, 1.835, 20.113], [5.606, 5.672, 19.628], [3.9, 4.355, 17.539], [9.738, 1.165, 13.08], [8.724, 0.096, 17.617], [8.265, 0.959, 14.036], [7.172, 10.184, 13.532], [3.231, 8.503, 11.51], [8.958, 7.967, 9.972], [8.651, 0.897, 15.782], [4.752, 9.334, 14.578], [0.22, 8.374, 12.918]]}, "run_times": ["melt and quench of 2 cells with the learned potential PET-MAD, 64 runs (153 atoms): 1,897 to 5,195 s each on 4 vCPUs (AMD EPYC, Intel Xeon).", "r²SCAN relaxation, 127 runs (153 atoms): 91 to 842 s each on 16 vCPUs (AMD EPYC, Intel Xeon).", "HSE06 single point, 4 runs (153 atoms): 380 to 517 s each on 16 vCPUs (AMD EPYC)."]}